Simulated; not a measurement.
{"formula": "BaCu13", "space_group": "Fm-3c", "property": "Raman spectrum", "method": {"name": "harmonic modes at Γ, from force constants by perturbation theory in r²SCAN", "program": "The DFT code, with our own scripts for the modes and their symmetries", "known_error": "In our tests on 8 metals, half of 23 measured Raman lines were met within 2.1%, but three were 13 to 15% off."}, "notes": ["The lines' areas aren't calculated.", "The k-points can move a metal's low modes far: in our tests a denser mesh raised one by half in one metal, and made a large imaginary one real in another."], "caution": "Some of these results are doubtful; see the notes after them.", "structure": {"cell": {"a": 11.605}, "sites": [["Ba", "8a", 0.25, 0.25, 0.25], ["Cu", "8b", 0, 0, 0], ["Cu", "96i", 0, 0.1142, 0.1792]], "relaxed_in": "r²SCAN", "starting_structure": "a calculated one from the Materials Project"}, "values": {"lines_allowed_by_symmetry": 10, "strongest_line_cm-1": null, "strongest_line_percent_of_area": null, "strongest_line_efficiency_1e-9_per_cm_per_sr": null, "total_efficiency_1e-9_per_cm_per_sr": null, "lines": [{"frequency_cm-1": 95, "symmetry": "T2g", "kinetic_energy_and_motion": "Cu 100%"}, {"frequency_cm-1": 113, "symmetry": "Eg", "kinetic_energy_and_motion": "Cu 100%"}, {"frequency_cm-1": 123, "symmetry": "T2g", "kinetic_energy_and_motion": "Cu 100%"}, {"frequency_cm-1": 146, "symmetry": "Eg", "kinetic_energy_and_motion": "Cu 100%"}, {"frequency_cm-1": 160, "symmetry": "T2g", "kinetic_energy_and_motion": "Cu 100%"}, {"frequency_cm-1": 181, "symmetry": "Eg", "kinetic_energy_and_motion": "Cu 100%"}, {"frequency_cm-1": 184, "symmetry": "A1g", "kinetic_energy_and_motion": "Cu 100%"}, {"frequency_cm-1": 212, "symmetry": "A1g", "kinetic_energy_and_motion": "Cu 100%"}, {"frequency_cm-1": 221, "symmetry": "T2g", "kinetic_energy_and_motion": "Cu 100%"}, {"frequency_cm-1": 239, "symmetry": "Eg", "kinetic_energy_and_motion": "Cu 100%"}], "optical_modes_by_where_symmetry_allows_them": {"Raman": "2A1g + 4Eg + 4T2g", "infrared": "6T1u", "neither Raman nor infrared": "A1u + 2A2g + A2u + 2Eu + 5T1g + 6T2u"}}, "ground_state": {"method": "r²SCAN", "program": "dft", "energy_above_hull_meV_per_atom": 0, "magnetic_order": "none"}, "notes_on_the_results": {"notes": ["In r²SCAN the crystal has no gap, so any laser would be in resonance.", "A separate calculation of its harmonic spectrum, by frozen waves, found no imaginary mode at its own wavevectors."]}, "run_times": {"this_property": ["r²SCAN DFPT Γ-point phonons with their ground state (28 atoms, 6×6×6 k-mesh): 2.6 h on 16 vCPUs (Intel Xeon)."]}}